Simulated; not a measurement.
{"formula": "C31H26N2O4S2", "space_group": "P1", "property": "Bader charges", "method": {"name": "r²SCAN+rVV10, with Bader's analysis of the density", "program": "our DFT code", "known_error": "In our tests on over 100 crystals, our DFT code's and VASP's mean charges of an element differed by 0.01 e in the median, and by about 0.3 e at most, in perchlorates, where our DFT code's match a calculation with all the electrons."}, "notes": ["Sites are numbered by element in the order of the structure's list, and are given only where an element's atoms differ by 0.05 e or more.", "A Bader charge is not an oxidation state: in a salt it's usually smaller, and in an alloy it also counts how the atoms share the space.", "Our own script averages the atoms' charges, and gives any maximum of the density on a bond between two like atoms of a non-metal or metalloid to those atoms."], "caution": "The crystal's structure or ground state is in some doubt; see the notes after the results.", "structure": {"cell": {"a": 7.138, "b": 8.367, "c": 10.429, "alpha": 77.95, "beta": 87.24, "gamma": 88.21}, "sites": [["C", "1a", 0, 0, 0], ["C", "1a", 0.006, 0.8491, 0.0911], ["C", "1a", 0.0272, 0.5384, 0.7857], ["C", "1a", 0.0971, 0.3438, 0.6881], ["C", "1a", 0.1509, 0.3693, 0.4421], ["C", "1a", 0.1722, 0.1154, 0.5724], ["C", "1a", 0.2005, 0.4982, 0.7023], ["C", "1a", 0.2235, 0.2539, 0.3595], ["C", "1a", 0.2349, 0.1034, 0.4366], ["C", "1a", 0.3538, 0.1373, 0.1617], ["C", "1a", 0.3655, 0.987, 0.2392], ["C", "1a", 0.3793, 0.7403, 0.8995], ["C", "1a", 0.4133, 0.1235, 0.0254], ["C", "1a", 0.4366, 0.8706, 0.1575], ["C", "1a", 0.4905, 0.8909, 0.9133], ["C", "1a", 0.5554, 0.6856, 0.8262], ["C", "1a", 0.5762, 0.3967, 0.5045], ["C", "1a", 0.5798, 0.247, 0.5972], ["C", "1a", 0.6475, 0.4047, 0.3792], ["C", "1a", 0.6559, 0.1087, 0.5629], ["C", "1a", 0.6736, 0.7961, 0.891], ["C", "1a", 0.7251, 0.2631, 0.3401], ["C", "1a", 0.732, 0.1107, 0.4339], ["C", "1a", 0.7905, 0.2692, 0.211], ["C", "1a", 0.8079, 0.9688, 0.3962], ["C", "1a", 0.8199, 0.8122, 0.4961], ["C", "1a", 0.8609, 0.1294, 0.171], ["C", "1a", 0.8693, 0.9764, 0.2644], ["C", "1a", 0.9105, 0.4274, 0.7201], ["C", "1a", 0.9287, 0.1363, 0.0396], ["C", "1a", 0.943, 0.8375, 0.2187], ["H", "1a", -0.0167, 0.6662, 0.7727], ["H", "1a", 0.0443, 0.4885, 0.8901], ["H", "1a", 0.0516, 0.0065, 0.8995], ["H", "1a", 0.0612, 0.7407, 0.0597], ["H", "1a", 0.1319, 0.243, 0.7687], ["H", "1a", 0.2113, 0.5865, 0.6094], ["H", "1a", 0.2498, 0.7645, 0.8473], ["H", "1a", 0.3351, 0.4786, 0.7482], ["H", "1a", 0.3562, 0.6576, 0.9941], ["H", "1a", 0.4664, 0.9916, 0.8301], ["H", "1a", 0.5152, 0.5053, 0.5326], ["H", "1a", 0.5219, 0.2422, 0.6961], ["H", "1a", 0.549, 0.73, 0.7203], ["H", "1a", 0.5908, 0.5554, 0.8464], ["H", "1a", 0.6418, 0.5184, 0.3072], ["H", "1a", 0.6561, -0.0051, 0.6348], ["H", "1a", 0.6822, 0.7558, 0.5149], ["H", "1a", 0.7246, 0.7288, 0.9842], ["H", "1a", 0.7883, 0.8647, 0.8343], ["H", "1a", 0.7852, 0.3848, 0.1406], ["H", "1a", 0.8024, 0.3513, 0.7779], ["H", "1a", 0.8656, 0.8339, 0.5893], ["H", "1a", 0.8507, 0.4972, 0.6308], ["H", "1a", 0.9179, 0.724, 0.4656], ["H", "1a", 0.9225, 0.2533, 0.9716], ["H", "1a", 0.9517, 0.72, 0.2852], ["O", "1a", 0.1187, 0.5142, 0.4057], ["O", "1a", 0.1628, 0.0042, 0.6681], ["O", "1a", 0.4203, 0.2334, 0.9288], ["O", "1a", 0.4702, 0.726, 0.1947], ["N", "1a", 0.1265, 0.2787, 0.57], ["N", "1a", 0.4591, 0.9599, 0.0291], ["S", "1a", 0.2823, 0.3258, 0.1939], ["S", "1a", 0.3097, 0.9155, 0.405]], "relaxed_in": "r²SCAN+rVV10", "starting_structure": "a measured one from the Crystallography Open Database"}, "values": {"mean_charges_e": {"C": 0.18, "H": 0.04, "O": -1.2, "N": -1.29, "S": 0.36}, "charges_of_unlike_sites_e": {"C1": -0.05, "C2": -0.04, "C3": 0.0, "C4": 0.38, "C5": 1.52, "C6": 1.51, "C7": -0.01, "C8": -0.17, "C9": -0.18, "C10": -0.18, "C11": -0.17, "C12": -0.01, "C13": 1.51, "C14": 1.52, "C15": 0.38, "C16": 0.0, "C17": -0.05, "C18": -0.05, "C19": -0.04, "C20": -0.05, "C21": -0.01, "C22": -0.02, "C23": -0.02, "C24": -0.04, "C25": -0.01, "C26": -0.03, "C27": -0.01, "C28": -0.02, "C29": -0.01, "C30": -0.05, "C31": -0.04, "H1": 0.02, "H2": 0.0, "H3": 0.07, "H4": 0.05, "H5": 0.06, "H6": 0.04, "H7": 0.04, "H8": 0.04, "H9": 0.04, "H10": 0.06, "H11": 0.05, "H12": 0.07, "H13": 0.0, "H14": 0.02, "H15": 0.1, "H16": 0.05, "H17": 0.02, "H18": 0.03, "H19": 0.01, "H20": 0.05, "H21": 0.01, "H22": 0.03, "H23": 0.03, "H24": 0.06, "H25": 0.05, "H26": 0.1}, "mean_basin_volumes_Å3": {"C": 9.0, "H": 6.5, "O": 19.2, "N": 11.2, "S": 25.2}}, "ground_state": {"method": "r²SCAN+rVV10", "program": "our DFT code", "energy_above_hull_meV_per_atom": 215, "magnetic_order": "none"}, "notes_on_the_results": {"notes": ["The remaining notes are on the crystal's structure and ground state.", "The crystal's relaxation moved far from the starting structure.", "In our tests on crystals of molecules, so narrow a gap in r²SCAN+rVV10 was typically 25 to 40% narrower than HSE06's, which may itself be too narrow."]}, "run_times": {"this_property": ["Our DFT code, r²SCAN+rVV10 single point with Bader charges (65 atoms, 72 k-points): 80 s on 16 vCPUs (Intel Xeon)."]}}